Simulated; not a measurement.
{"formula": "Li2Ag2MgF6", "space_group": "C2/m", "property": "orbital make-up of the electronic states", "method": {"name": "r²SCAN, with Löwdin's projections of the states", "program": "our DFT code", "known_error": "In our tests on 61 crystals, our DFT code and VASP agreed within 0.05 eV on a centre and 1 point on a share nine times in ten, but another choice of orbitals often changes a share by 10 to 60% of itself, and typically moves a centre by 0.1 eV, or by 0.3 for an early metal's d and 0.7 for a metal's p."}, "notes": ["Our DFT code projects the states on free atoms' orbitals, made orthogonal by Löwdin's method, and our own script averages over energy, so counts and shares are approximate.", "A shell's centre is the mean energy of the middle 80% of its filled states, over all its element's atoms, and its marks are the means around their 10% and 90% points. Its count includes its share of the bonds, so a formally empty shell has one too.", "What a shell has below the lowest energy that is counted, as in the 2s bands of N, O and F, is left out, so its count can be short.", "Energies are from the valence-band top, and states are counted down to −12 eV. A shell may have gaps between its marks, so its centre is a mean and needn't be a level. Weight in a distant band can pull a mark far out, and the centre too.", "The shares of the highest filled and the lowest empty state are means over any states that are degenerate with them. Those within 0.3 eV can differ, since a flatter band nearby can outweigh that state.", "The remaining notes are on the crystal's structure and ground state.", "r²SCAN puts Cu's and Ag's filled d levels too high, so such a compound's gap is typically 1 to 2 eV too narrow, and can close."], "caution": "Some of these results are doubtful; see the notes after them.", "structure": {"cell": {"a": 5.143, "b": 8.777, "c": 6.088, "beta": 109.1}, "sites": [["Li", "4g", 0, 0.3353, 0], ["Ag", "4h", 0, 0.174, 0.5], ["Mg", "2a", 0, 0, 0], ["F", "4i", 0.2524, 0, 0.8163], ["F", "8j", 0.2289, 0.1664, 0.1853]], "relaxed_in": "r²SCAN", "starting_structure": "a calculated one from the Alexandria database"}, "values": {"filled_shells": {"Ag 4d": {"electrons_per_atom": 9.9, "centre_eV": -0.99, "lower_mark_eV": -3.0, "upper_mark_eV": -0.2}, "F 2p": {"electrons_per_atom": 5.8, "centre_eV": -3.33, "lower_mark_eV": -4.6, "upper_mark_eV": -1.8}}, "shares_within_0.3_eV_of_the_valence_band_top_percent": {"Ag 4d": 77, "F 2p": 22, "the rest": 1}, "shares_within_0.3_eV_of_the_conduction_band_bottom_percent": {"F 2p": 10, "Ag 4d": 4, "the rest": 86}, "shares_of_the_highest_filled_state_percent": {"Ag 4d": 68, "F 2p": 31, "the rest": 1}, "shares_of_the_lowest_empty_state_percent": {"F 2p": 7, "Ag 4d": 5, "the rest": 88}}, "ground_state": {"method": "r²SCAN", "program": "our DFT code", "energy_above_hull_meV_per_atom": 41, "magnetic_order": "none"}, "notes_on_the_results": {"notes": ["The rest of the states lies in shells that aren't named, such as most elements' outer s, or in no orbital, as between the atoms. At the conduction-band bottom it is so large that the named shells are a poor description. Most metals' empty p shells aren't projected on, so their neighbours' counts and shares take in part of that weight."]}, "run_times": {"this_property": ["Our DFT code, r²SCAN single point with density of states (11 atoms, 180 k-points, 1,690-point k-mesh for the density of states): 29 s on 16 vCPUs (Intel Xeon)."]}}